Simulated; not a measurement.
{"formula": "Ga2AlVO6", "space_group": "C2/c", "property": "altermagnetism and spin splitting", "method": {"name": "r²SCAN+U (U = 1 eV on V)", "program": "dft", "known_error": "Its classing of a given order agreed with a second analysis for all 137 antiferromagnets in our tests, so it is as sure as the calculated order and structure."}, "notes": ["The remaining notes are on the crystal's structure and ground state.", "In our tests on oxides, the gap in r²SCAN with a U missed measured ones by 0.5 eV on average, and was about as often too wide as too narrow.", "r²SCAN+U can choose the wrong magnetic order, or give one to a crystal that really has none."], "structure": {"cell": {"a": 9.393, "b": 8.611, "c": 5.131, "beta": 97.61}, "sites": [["Ga", "8f", 0.1886, 0.0963, 0.2981], ["Al", "4e", 0, 0.7685, 0.25], ["V", "4e", 0, 0.4091, 0.25], ["O", "8f", 0.1057, 0.2517, 0.089], ["O", "8f", 0.1121, 0.4044, 0.6277], ["O", "8f", 0.129, 0.0879, 0.6292]], "relaxed_in": "r²SCAN+U (U = 1 eV on V)", "starting_structure": "a calculated one from the Alexandria database"}, "values": {"is_altermagnet": false, "largest_spin_moment_within_a_sphere_μB": 1.49}, "ground_state": {"method": "r²SCAN+U", "program": "dft", "energy_above_hull_meV_per_atom": 0, "magnetic_order": "antiferromagnetic"}, "notes_on_the_results": {"notes": ["In the calculated order, spins are opposed in all of the V–V pairs at 3.01 Å. The real crystal's pattern can be another.", "It isn't an altermagnet, since an inversion takes one spin's atoms to the other's, which makes the two spins' bands the same at every k-point. None of the orders that were searched is one."]}}